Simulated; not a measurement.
{"formula": "Li3TaO4", "space_group": "C2/c", "property": "Bader charges", "method": {"name": "r²SCAN, with Bader's analysis of the density", "program": "our DFT code", "known_error": "In our tests on over 100 crystals, our DFT code's and VASP's mean charges of an element differed by 0.01 e in the median, and by about 0.3 e at most, in perchlorates, where our DFT code's match a calculation with all the electrons."}, "notes": ["A Bader charge is not an oxidation state: in a salt it's usually smaller, and in an alloy it also counts how the atoms share the space.", "Our own script averages the atoms' charges, and gives any maximum of the density on a bond between two like atoms of a non-metal or metalloid to those atoms.", "The values leave out spin–orbit coupling.", "The remaining notes are on the crystal's structure and ground state.", "In a wide-gap oxide of Ti, V, Nb, Ta, Mo or W, the gap in r²SCAN is typically 0 to 15% below the measured edge of absorption, by our tests."], "structure": {"cell": {"a": 8.481, "b": 8.495, "c": 9.28, "beta": 117.08}, "sites": [["Li", "8f", 0.0411, 0.1021, 0.1251], ["Li", "8f", 0.1809, 0.3767, 0.3636], ["Li", "8f", 0.1868, 0.1186, 0.8863], ["Ta", "8f", 0.0796, 0.3583, 0.6248], ["O", "8f", 0.0578, 0.3905, 0.1126], ["O", "8f", 0.0605, 0.1373, 0.6178], ["O", "8f", 0.1657, 0.3761, 0.8625], ["O", "8f", 0.1956, 0.1249, 0.3678]], "relaxed_in": "r²SCAN", "starting_structure": "a measured one from the Crystallography Open Database"}, "values": {"mean_charges_e": {"Li": 0.9, "Ta": 2.93, "O": -1.41}, "mean_basin_volumes_Å3": {"Li": 3.0, "Ta": 9.0, "O": 14.1}}, "ground_state": {"method": "r²SCAN", "program": "our DFT code", "energy_above_hull_meV_per_atom": 0, "magnetic_order": "none"}, "run_times": {"this_property": ["Our DFT code, r²SCAN single point with Bader charges (32 atoms, 144 k-points): 18 s on 16 vCPUs (AMD EPYC)."]}}